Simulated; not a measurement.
{"formula": "RuIn3", "space_group": "P4_2/mnm", "property": "sound speeds, the Debye temperature, and rough estimates of the thermal conductivity", "method": {"name": "Christoffel's equation for sound, starting from the crystal as relaxed in MS2", "program": "VASP 6.6.1", "run_in": "MS2", "by_quantity": ["Debye temperature, longitudinal speed of sound, transverse speed of sound: MS2, from the elastic constants"], "in_general": "The elastic constants, from strained cells in the ground state's own method, give the speeds and the Debye temperature. Cahill's model gives the conductivity of a glass, and Slack's formula a rough one for the crystal, with no scattering calculated and the anharmonicity guessed from Poisson's ratio. In our test on 51 measured crystals, with r²SCAN's elastic constants, Slack's was typically off by a factor of 2.6, either way. The ground state's own program gives the stresses. Our own scripts fit the elastic constants to them, and apply the published formulas."}, "structure": {"cell": {"a": 6.988, "c": 7.237}, "sites": [["Ru", "4f", 0.1533, 0.1533, 0], ["In", "4c", 0, 0.5, 0], ["In", "8j", 0.3436, 0.3436, 0.262]], "relaxed_in": "MS2", "starting_structure": "a calculated one from the Materials Project"}, "values": {"longitudinal_sound_speed_of_a_polycrystal_in_km/s": 4.52, "shear_sound_speed_of_a_polycrystal_in_km/s": 2.57, "Debye_mean_of_the_sound_speeds_in_km/s": 2.83, "highest_sound_speed_in_any_direction_in_km/s": 4.75, "lowest_sound_speed_in_any_direction_in_km/s": 2.08, "acoustic_impedance_of_a_polycrystal_in_MRayl": 37.8, "Debye_temperature_from_the_elastic_constants_in_K": 301, "least_lattice_thermal_conductivity_at_300_K_by_Cahill's_model_in_W/(m_K)": 0.64, "lattice_thermal_conductivity_at_300_K_by_Slack's_formula_in_W/(m_K)": 5.8}, "notes_on_the_results": {"notes": ["Sound, from the elastic constants by VASP's MS2: in a polycrystal 4.52 km/s lengthwise and 2.57 in shear, from a bulk modulus of 97.5 GPa, a shear modulus of 55.1 GPa and a density of 8.37 g/cm³. Its acoustic impedance is 37.8 MRayl.", "The three waves' speeds in km/s are 4.53, 2.88 and 2.75 along a; 3.84, 2.88 and 2.88 along c. Over all directions they range from 2.08 to 4.75.", "Debye temperature: 301 K, from a mean speed of 2.83 km/s, which is over the single crystal's directions and weights the slowest waves most.", "Cahill's model gives 0.64 W/(m K) at 300 K for the conductivity that its lattice would have as a glass, which is roughly the least that it could have.", "Slack's formula gives 5.8 W/(m K) at 300 K, for 16 atoms in the primitive cell and a Grüneisen parameter of 1.56, which is only guessed from Poisson's ratio, 0.26. No scattering of phonons was calculated."]}, "run_times": {"this_calculation": ["The learned potential PET-OMat, finite-difference Hessian to precondition DFT's relaxation, 4 runs (16 atoms): 12 to 13 s each on 4 vCPUs (AMD EPYC), summing to 50 s.", "VASP, MS2 relaxation in a fixed cell for the elastic constants, 4 runs (16 atoms, 648 k-points): from 59 min (3 steps) to 4.1 h (5 steps) on 32 vCPUs, summing to 7.4 h.", "Together these used 235 vCPU-hours."]}}